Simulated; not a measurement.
{"material": "amorphous Zn₄₀Sn₃₉Mg₂₁ oxide", "family": "amorphous oxide semiconductors", "design": {"base": "Zn", "second": "Mg", "second_percent": 21, "third": "Sn", "third_percent": 39, "fourth": null, "fourth_percent": 0}, "nominal_atomic_percent": {"Mg": 8.79, "O": 58.16, "Sn": 16.32, "Zn": 16.74}, "method": "One cell of this glass, which learned potentials quenched from the melt and DFT then relaxed. One cell's values scatter about the glass's. Springs kept the hot anions from pairing. So fast a quench leaves more disorder than a real glass has, and the composition may really crystallise or unmix. VASP then calculated the cells in r²SCAN+rVV10 at one k-point, without spin. A cell counts as relaxed if no force is over 0.15 eV/Å. A learned potential proposes how the ions follow a strain or a field, and directions in which it slides are pinned. That can leave one cell's modulus a fifth too high. The moduli are Voigt's averages, an upper bound. Neighbours are counted within 1.32 times the cation's usual distance to its three nearest anions, and their means are over the cations. The mean bond length averages each kind of bond's median. The formation energy is from the elements' crystals and molecules, whose runs had their own cutoff and k-meshes, with no correction. The electrons' responses are plain r²SCAN's. ε∞ is from our DFT code, by perturbation theory on a 3×3×3 mesh, with the cells as VASP had relaxed them. The ions' part of κ is VASP's, with Born charges from a finite field at one k-point. The spectrum is VASP's, of independent electrons on a 3×3×3 mesh, with the empty bands raised by HSE06's shift. Tauc's line is fitted where α is 30,000 to 200,000 per cm, and no gap is given where it ends well below the cells' lowest transitions. The index is at 633 nm, from our DFT code's ε∞, with that spectrum's dispersion.", "check_against_measurements": {"summary": "Against measurements on dense films and bulk glasses of oxides and oxynitrides, this method's mean error, and its root-mean-square error in a change, were: density 1% low and 5% (45 cases); Young's modulus 18% low and 21% (29 cases); index 1% high and 3% (34 cases); dielectric constant κ 3% low and 37% (76 cases); Tauc gap 13% low and 23% (31 cases, and 1 with no value). Over amorphous materials of all sorts, they were 1% high and 2% for 50 bond lengths, and 1% high and 13% for 53 coordination numbers. No formation energy or thermal conductivity was compared. Those cases had ε∞ from VASP's finite field at one k-point, so the index and κ with our DFT code's ε∞ haven't been compared with measurements.", "properties": {"density": {"bar": "met", "least_change_taken_as_resolved": "12%"}, "Young's modulus": {"bar": "missed, with an error in a change of 21% (23% among films), against a bar of 11% and 64% for predicting no change", "least_change_taken_as_resolved": "26%"}, "refractive index": {"bar": "missed, with an error in a change of 4.1% among films, against a bar of 3.5% and 19% for predicting no change", "least_change_taken_as_resolved": "7%"}, "dielectric constant κ": {"bar": "missed, with an error in a change of 37% (45% among films), against a bar of 15% and 90% for predicting no change", "least_change_taken_as_resolved": "57%"}, "mean bond length": {"bar": "missed, with an error in a change of 2.7% among films, against a bar of 2% and 22% for predicting no change", "least_change_taken_as_resolved": "4%"}, "mean coordination number": {"bar": "missed, with an error in a change of 13% (15% among films), against a bar of 10% and 69% for predicting no change", "least_change_taken_as_resolved": "17%"}}}, "atoms_in_the_cell": {"Mg": 9, "O": 60, "Sn": 17, "Zn": 17}, "density_g_per_cm3": 5.678, "youngs_modulus_gpa": 119.151, "mean_coordination": 5.047, "mean_bond_length_angstrom": 2.037, "formation_energy_ev_per_atom": -1.903, "static_dielectric_constant": 14.815, "refractive_index": 2.033, "bulk_modulus_gpa": 107.086, "shear_modulus_gpa": 45.32, "electronic_dielectric_constant": 3.959, "hse06_gap_between_levels_at_gamma_ev": 2.612, "failures": [], "structure_from_the_learned_potential": {"cubic_cell_side_angstrom": 10.826, "positions_angstrom": {"Mg": [[2.817, 6.551, 8.841], [1.806, 9.397, 10.232], [7.198, 8.484, 10.166], [7.863, 8.61, 4.809], [1.541, 3.108, 6.213], [1.033, 1.31, 8.925], [8.334, 7.666, 1.813], [10.533, 8.04, 4.484], [10.717, 9.252, 1.776]], "O": [[5.238, 5.981, 2.173], [1.381, 2.387, 10.54], [4.718, 7.76, 4.772], [5.398, 5.082, 4.736], [10.707, 9.906, 5.568], [8.234, 0.894, 10.114], [9.131, 7.412, 5.859], [9.413, 6.351, 0.786], [8.18, 4.141, 4.649], [1.992, 1.086, 2.542], [2.611, 0.318, 8.21], [2.558, 6.628, 3.332], [6.608, 9.711, 3.516], [6.379, 8.146, 1.07], [5.637, 9.478, 9.422], [4.229, 0.669, 4.345], [0.435, 4.811, 6.176], [9.414, 4.076, 9.738], [9.267, 8.761, 3.169], [7.332, 6.912, 3.467], [6.301, 4.267, 0.132], [10.525, 10.736, 7.97], [7.819, 1.3, 2.917], [4.818, 2.098, 9.826], [1.3, 5.304, 1.213], [7.797, 10.228, 6.003], [5.738, 3.225, 2.869], [6.6, 7.676, 6.763], [8.873, 9.197, 0.538], [3.618, 7.114, 10.71], [5.231, 0.919, 1.722], [0.453, 2.809, 7.859], [0.066, 3.161, 2.519], [2.883, 9.642, 5.941], [8.404, 4.277, 2.088], [8.299, 9.034, 8.568], [1.241, 5.375, 9.354], [2.695, 4.005, 4.395], [7.264, 6.632, 9.466], [3.421, 10.277, 0.039], [3.437, 3.623, 1.438], [5.176, 0.282, 7.371], [3.783, 4.739, 9.627], [3.526, 2.738, 6.835], [1.727, 8.319, 8.626], [1.232, 9.294, 3.383], [0.951, 8.128, 0.608], [6.131, 2.26, 5.382], [10.006, 1.585, 4.859], [1.743, 1.291, 5.453], [10.113, 6.689, 8.51], [8.631, 4.969, 7.158], [10.569, 6.08, 3.716], [10.324, 0.307, 2.324], [5.892, 4.521, 7.3], [8.381, 2.071, 7.359], [0.411, 10.752, 10.455], [3.453, 6.248, 7.055], [1.343, 7.628, 5.58], [3.849, 8.932, 2.505]], "Sn": [[2.833, 8.407, 4.295], [7.364, 3.497, 6.39], [6.826, 4.911, 3.202], [0.676, 0.374, 4.012], [9.44, 10.256, 9.731], [5.621, 7.986, 2.93], [5.185, 6.35, 6.287], [2.194, 4.135, 10.67], [5.263, 2.758, 0.927], [9.34, 0.519, 6.4], [10.556, 4.666, 8.126], [8.314, 7.045, 7.738], [1.198, 9.163, 6.971], [6.052, 1.011, 3.681], [4.399, 0.234, 9.252], [3.542, 0.731, 6.254], [10.299, 5.037, 2.048]], "Zn": [[9.112, 2.622, 3.38], [2.325, 7.062, 1.434], [2.066, 2.967, 2.909], [4.477, 3.375, 5.216], [0.029, 6.863, 10.286], [4.537, 3.528, 8.346], [9.525, 5.514, 5.316], [6.571, 9.711, 7.457], [8.407, 10.41, 2.373], [4.645, 8.71, 0.191], [5.088, 5.79, 0.065], [3.523, 0.029, 2.03], [1.534, 5.727, 4.865], [3.797, 5.088, 3.095], [8.706, 2.442, 9.305], [0.508, 1.432, 1.118], [8.028, 5.176, 10.538]]}}, "structure_relaxed_by_dft": {"cubic_cell_side_angstrom": 10.8, "positions_angstrom": {"Mg": [[2.818, 6.527, 8.807], [1.799, 9.383, 10.202], [7.171, 8.465, 10.143], [7.853, 8.598, 4.788], [1.531, 3.094, 6.191], [1.031, 1.302, 8.907], [8.316, 7.648, 1.817], [10.512, 8.017, 4.47], [10.692, 9.235, 1.776]], "O": [[5.241, 5.969, 2.149], [1.414, 2.372, 10.511], [4.714, 7.751, 4.771], [5.382, 5.074, 4.714], [10.669, 9.878, 5.554], [8.182, 0.887, 10.094], [9.103, 7.399, 5.846], [9.402, 6.356, 0.785], [8.157, 4.136, 4.635], [1.983, 1.088, 2.543], [2.6, 0.306, 8.198], [2.566, 6.607, 3.335], [6.596, 9.688, 3.502], [6.368, 8.129, 1.068], [5.617, 9.446, 9.393], [4.216, 0.645, 4.334], [0.423, 4.788, 6.159], [9.416, 4.071, 9.744], [9.248, 8.743, 3.167], [7.32, 6.902, 3.47], [6.305, 4.238, 0.12], [10.495, 10.711, 7.957], [7.794, 1.307, 2.886], [4.809, 2.091, 9.805], [1.31, 5.296, 1.212], [7.763, 10.212, 5.978], [5.72, 3.217, 2.869], [6.572, 7.655, 6.765], [8.843, 9.184, 0.55], [3.612, 7.093, 10.676], [5.227, 0.904, 1.716], [0.447, 2.794, 7.841], [0.065, 3.154, 2.496], [2.875, 9.608, 5.943], [8.384, 4.279, 2.066], [8.276, 9.011, 8.551], [1.239, 5.366, 9.329], [2.688, 3.985, 4.394], [7.238, 6.611, 9.456], [3.408, 10.255, 0.042], [3.44, 3.62, 1.436], [5.165, 0.291, 7.355], [3.782, 4.737, 9.585], [3.51, 2.721, 6.812], [1.733, 8.288, 8.612], [1.231, 9.275, 3.374], [0.951, 8.12, 0.608], [6.127, 2.242, 5.371], [9.969, 1.593, 4.85], [1.726, 1.274, 5.449], [10.098, 6.69, 8.48], [8.607, 4.953, 7.16], [10.557, 6.074, 3.705], [10.292, 0.311, 2.313], [5.871, 4.512, 7.273], [8.361, 2.065, 7.357], [0.406, 10.734, 10.433], [3.417, 6.223, 7.004], [1.333, 7.606, 5.567], [3.836, 8.903, 2.489]], "Sn": [[2.83, 8.39, 4.287], [7.351, 3.485, 6.379], [6.812, 4.904, 3.191], [0.659, 0.374, 4.001], [9.409, 10.237, 9.714], [5.606, 7.963, 2.925], [5.166, 6.331, 6.269], [2.199, 4.132, 10.64], [5.257, 2.745, 0.927], [9.313, 0.518, 6.39], [10.532, 4.652, 8.109], [8.291, 7.026, 7.725], [1.183, 9.129, 6.957], [6.042, 0.998, 3.677], [4.387, 0.233, 9.232], [3.527, 0.72, 6.241], [10.284, 5.035, 2.038]], "Zn": [[9.085, 2.621, 3.356], [2.332, 7.055, 1.434], [2.061, 2.966, 2.896], [4.472, 3.363, 5.197], [0.038, 6.864, 10.252], [4.527, 3.503, 8.32], [9.505, 5.501, 5.297], [6.544, 9.684, 7.438], [8.372, 10.39, 2.337], [4.625, 8.694, 0.208], [5.096, 5.775, 0.033], [3.508, 0.034, 2.038], [1.554, 5.708, 4.881], [3.793, 5.066, 3.072], [8.66, 2.453, 9.312], [0.508, 1.436, 1.108], [8.02, 5.164, 10.543]]}}, "run_times": ["r²SCAN response to a field in our DFT code, 4 runs (100 to 103 atoms): 26 to 31 s each on one H100."]}